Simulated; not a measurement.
{"formula": "Cr2Si2O7", "space_group": "C2/m", "property": "refractive index and optical absorption", "method": {"name": "r²SCAN+U by independent particles, moved to HSE06's gap, without excitons, local fields, phonons or spin–orbit coupling", "program": "dft", "known_error": "We have no test on magnets, and in our tests on 54 other crystals with direct gaps over 1.2 eV, it missed the refractive index measured below the gap by 3% on average."}, "notes": ["In a magnet one shift for all transitions is crude, and those within an ion's own shell, which colour many such crystals, are missing.", "The onsets share the error of HSE06's gap. In our tests on 44 magnetic insulators of 3d metals, HSE06 missed the measured gap, mostly an edge of absorption, by 0.7 eV on average, and was usually too wide.", "Coordinates of k are in the reciprocal axes of the conventional cell.", "The remaining notes are on the crystal's structure and ground state.", "In our tests on oxides, the gap in r²SCAN with a U missed measured ones by 0.5 eV on average, and was about as often too wide as too narrow.", "r²SCAN+U can choose the wrong magnetic order, or give one to a crystal that really has none."], "caution": "The crystal's structure or ground state is in some doubt; see the notes after the results.", "values": {"refractive_index_at_long_wavelengths": 1.86, "electronic_permittivity": 3.48, "refractive_index_at_589_nm": 1.9, "refractive_index_at_589_nm_by_polarisation": {"nearly perpendicular to the ab plane": 1.85, "along b": 1.88, "at 6° from a": 1.96}, "birefringence_at_long_wavelengths": 0.1, "birefringence_at_589_nm": 0.11, "abbe_number": 37, "onset_of_direct_absorption_at_1_per_μm_eV": 4.75, "onset_above_band_gap_eV": 0.1, "onset_of_direct_absorption_at_10_per_μm_eV": 4.92, "direct_absorption_at_589_nm_per_μm": 0, "efficiency_of_an_ideal_solar_cell_0.5_μm_thick_by_direct_absorption_percent": 0.0}, "structure": {"cell": {"a": 6.175, "b": 8.244, "c": 4.623, "beta": 101.5}, "sites": [["Cr", "4g", 0, 0.3155, 0], ["Si", "4i", 0.232, 0, 0.4048], ["O", "2c", 0, 0, 0.5], ["O", "4i", 0.3988, 0, 0.7305], ["O", "8j", 0.2406, 0.1651, 0.2122]], "relaxed_in": "r²SCAN+U (U = 1 eV on Cr)", "starting_structure": "a calculated one from the Alexandria database"}, "ground_state": {"method": "r²SCAN+U", "program": "dft", "energy_above_hull_meV_per_atom": 86, "magnetic_order": "antiferromagnetic"}, "notes_on_the_results": {"notes": ["Every transition is moved up by 1.54 eV, which makes the least direct gap 4.72 eV, as in HSE06. The band gap in HSE06 is 4.65 eV, and without phonons nothing is absorbed between the two.", "The transition across r²SCAN+U's least direct gap, at a point near k = (0.41, 0, −0.26), is weak: its Kane energy 2|p|²/m is 0.11 eV, as a mean over polarisations. No transition at that point up to 3.0 eV higher has a mean Kane energy of 1 eV.", "Some polarisation reaches 1 per μm at 4.72 eV, and at 4.86 eV all of them do, a spread of 0.13 eV. The first polarisation lies at 23° from a and the last at 16° from c, 86° apart.", "Up to 12 eV, the mean ε₂, smoothed by 0.1 eV, has peaks of 1.1 at 5.0 eV, 3.9 at 6.6 eV and 4.4 at 8.2 eV.", "The remaining notes are on the crystal's structure and ground state.", "In rougher runs, whose k-points may differ, another magnetic order lies only 0.1 meV per Cr below the one that is given, and has a gap in r²SCAN+U that is about 0.3 eV narrower."]}, "run_times": {"this_property": ["HSE06 single point with band energies (11 atoms, 48 k-points, bands at 7 k-points, spin-polarised): 22 s on 16 vCPUs (AMD EPYC).", "r²SCAN+U single point with independent-particle optics (11 atoms, 360 k-points, 180-point k-mesh for the optics, 78 bands, k·p interpolation between the k-points, spin-polarised): 26 s on 16 vCPUs (AMD EPYC).", "r²SCAN+U single point with independent-particle optics (11 atoms, 360 k-points, 1 k-point for the optics, 27 empty bands, spin-polarised): 36 s on 16 vCPUs (AMD EPYC).", "Together these used 22 vCPU-minutes."]}}